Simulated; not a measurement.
{"formula": "Li4TiO4", "space_group": "Cmcm", "property": "Seebeck coefficient against doping and temperature", "of": {"carriers": "electrons"}, "method": {"name": "Boltzmann equation at a constant relaxation time, on HSE06's bands with spin–orbit coupling, as our own script fitted them to its levels and r²SCAN's", "program": "The DFT code and BoltzTraP2 26.3.1", "known_error": "In our only tests with gaps over 1 eV in r²SCAN, on three oxides and TiCoSb, whose gaps reach 2.2 eV, it fell short of all 14 measured coefficients, typically by a third."}, "notes": ["BoltzTraP2 interpolated the bands from 134 k-points that symmetry leaves distinct, and misses further points near the edges by about 4 meV.", "Each mass is that of one parabolic band with as many electrons and the same conductivity or Seebeck coefficient.", "The values without an axis are for grains of all orientations side by side.", "While one sign of carrier conducts, the coefficient depends on how the relaxation time changes with energy, and not on its length. The second set of values has scattering in proportion to the density of states, which in doped crystals missed measurements by more, nearly always falling short, and sometimes had the wrong sign.", "Doping only moves the Fermi level in the static crystal's bands, which is crude at 10²¹ per cm³. Phonon drag and polarons are left out, and whether the crystal can be so doped or so heated isn't calculated.", "The remaining notes are on the crystal's structure and ground state.", "In a wide-gap oxide of Ti, V, Nb, Ta, Mo or W, the gap in r²SCAN is typically 0 to 15% below the measured edge of absorption, by our tests."], "caution": "Some of these results are doubtful; see the notes after them.", "values": {"net_doping_per_cm3": [1e+18, 1e+19, 1e+20, 1e+21], "seebeck_coefficient_microvolt_per_K": {"300 K": [-740, -542, -345, -156], "600 K": [-799, -601, -402, -204], "900 K": [-824, -626, -427, -228]}, "seebeck_coefficient_with_scattering_by_density_of_states_microvolt_per_K": {"300 K": [-683, -485, -290, -124], "600 K": [-776, -578, -380, -188], "900 K": [-810, -611, -413, -215]}, "seebeck_coefficient_by_axis_microvolt_per_K": {"a": {"300 K": [-703, -505, -308, -118], "600 K": [-769, -571, -373, -176], "900 K": [-815, -618, -420, -224]}, "b": {"300 K": [-701, -503, -305, -105], "600 K": [-764, -565, -367, -171], "900 K": [-818, -621, -423, -230]}, "c": {"300 K": [-759, -561, -364, -174], "600 K": [-810, -611, -413, -212], "900 K": [-826, -628, -429, -228]}}, "conductivity_over_relaxation_time_1e18_per_ohm_m_s": {"300 K": [0.0046, 0.046, 0.46, 4.0], "600 K": [0.0032, 0.032, 0.32, 3.0], "900 K": [0.0024, 0.024, 0.24, 2.3]}, "conductivity_over_relaxation_time_by_axis_1e18_per_ohm_m_s": {"a": {"300 K": [0.002, 0.02, 0.2, 1.5], "600 K": [0.0011, 0.011, 0.1, 0.89], "900 K": [0.00072, 0.0072, 0.071, 0.64]}, "b": {"300 K": [0.0026, 0.026, 0.25, 1.9], "600 K": [0.0013, 0.013, 0.12, 1.0], "900 K": [0.00086, 0.0086, 0.085, 0.77]}, "c": {"300 K": [0.0093, 0.093, 0.93, 8.7], "600 K": [0.0074, 0.074, 0.73, 7.0], "900 K": [0.0057, 0.057, 0.56, 5.4]}}, "fermi_level_above_the_conduction_band_bottom_eV": {"300 K": [-0.16, -0.1, -0.04, 0.03], "600 K": [-0.38, -0.27, -0.15, -0.02], "900 K": [-0.62, -0.44, -0.26, -0.08]}, "conductivity_mass_in_electron_masses": {"300 K": [6.1, 6.1, 6.2, 7.0], "600 K": [8.7, 8.7, 8.8, 9.5], "900 K": [12, 12, 12, 12]}, "seebeck_mass_in_electron_masses": {"300 K": [6.8, 6.8, 6.8, 6.5], "600 K": [5.3, 5.3, 5.3, 5.0], "900 K": [4.3, 4.3, 4.3, 4.0]}, "highest_power_factor_over_relaxation_time_1e10_W_per_m_K2_s": {"300 K": 10, "600 K": 12, "900 K": 12}, "doping_at_that_power_factor_per_cm3": {"300 K": 8e+20, "600 K": 1e+21, "900 K": 1e+21}, "seebeck_coefficient_at_that_power_factor_microvolt_per_K": {"300 K": -174, "600 K": -204, "900 K": -228}, "gap_of_these_bands_eV": 6.46}, "structure": {"cell": {"a": 7.884, "b": 7.357, "c": 6.12}, "sites": [["Li", "8e", 0.1593, 0, 0], ["Li", "8g", 0.1456, 0.2682, 0.25], ["Ti", "4c", 0, 0.6589, 0.25], ["O", "8f", 0, 0.2031, 0.5016], ["O", "8g", 0.1982, 0.5308, 0.25]], "relaxed_in": "r²SCAN", "starting_structure": "a calculated one from the Materials Project"}, "ground_state": {"method": "r²SCAN", "program": "dft", "energy_above_hull_meV_per_atom": 0, "magnetic_order": "none"}, "notes_on_the_results": {"notes": ["The electrons are so heavy that they may hop rather than move in bands, which the calculation assumes.", "The bands are r²SCAN's, corrected by a fit to HSE06's own levels at 40 k-points. Near the edges the fit misses a point that is left out of it by about 7 meV, on average.", "The bands have a gap of 6.46 eV, against a gap of 5.20 eV in r²SCAN with spin–orbit coupling.", "Within 0.3 eV of their bottom, the conduction bands have minima at a point near k = (0.53, 0, 0) (2 valleys). Here k is in the reciprocal axes of the conventional cell. Valleys with a barrier of under 15 meV between them count as one.", "The highest power factor is sought among the dopings of 10¹⁷ to 10²¹ per cm³ that give the coefficient the carriers' own sign, and leave the Fermi level within 0.5 eV of the gap. At 600 and 900 K it is still rising at one of those limits.", "The remaining notes are on the crystal's structure and ground state.", "Learned potentials relaxed some other structures of this formula and put them higher, and DFT didn't calculate them, so one may still be lower."]}, "run_times": {"this_property": ["r²SCAN+SOC single point with band energies, 4 runs (18 atoms, 54 k-points): from 10 s (bands at 11 k-points) to 37 s (bands at 131 k-points) on 16 vCPUs (Intel Xeon), summing to 75 s.", "Gaussian-process model of a hybrid's correction to the bands, 3 runs: 1 to 2 s each on 4 vCPUs (AMD EPYC), summing to 5 s.", "HSE06+SOC single point with band energies, 2 runs (18 atoms, 3×3×3 k-mesh, light settings): 66 s (bands at 14 k-points) and 2.1 min (bands at 18 k-points) on 16 vCPUs (Intel Xeon).", "BoltzTraP2, band interpolation and Boltzmann transport (18 atoms, 22 bands, 134 irreducible k-points): 7 s on 4 vCPUs (AMD EPYC).", "BoltzTraP2, band interpolation and search for valleys (18 atoms, 22 bands, 134 irreducible k-points): 3 s on 4 vCPUs (AMD EPYC).", "Together these used 72 vCPU-minutes."]}}